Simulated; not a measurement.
{"property": "adsorption energy", "adsorbate": "ZnEt2", "adsorbate_name": "diethylzinc", "adsorbate_formula": "C4H10Zn", "surface": "bare CoSi₂(111), ending in a Si–Co–Si trilayer", "series": ["Adsorption of ZnEt2 on bare silicides and aluminides, changing the compound"], "definition": "The energy of the slab with one adsorbate, less those of the relaxed clean slab and the free adsorbate, so that a negative one means binding. It has no zero-point, thermal or spin–orbit term.", "method": "Plane-wave PAW DFT, with a dipole correction and Gaussian smearing of 0.2 eV, extrapolated to none. r²SCAN+rVV10 relaxed the slabs at a cutoff of 570 eV with a shifted 3×3 mesh. rev-vdW-DF2 and vdW-DF2 each relaxed the lowest structure and its references again, with no search of its own (so a looser form may be lower in it) and with the slab scaled to its own lattice, at 510 eV (570 for vdW-DF2). The free adsorbate is in a box, at Γ with 0.01 eV of smearing, relaxed from a conformer that the learned potential OrbMol chose. The DFT code's cutoffs are the middle of a smooth edge, and its single points have its search for lower electronic states. The slab's runs have no spin.", "slab": "The slab was cut from the bulk crystal, with 3 Si–Co–Si trilayers. The lowest is held at the bulk's places. Its cell has 54 Si and 27 Co, and one adsorbate on one side, which is 0.91 per nm².", "search": "The learned potential PET-MAD with D3 and another learned potential proposed poses from 240 starts and 48 further moves. DFT took a few steps in 18 trials, and went on to relax 9. The search was for the whole molecule, and didn't look for its reactions, whose products may lie much lower. Starts were put in contact, so a barrier may lie between the gas and a structure here.", "known_errors": "This sort of face wasn't checked against measurements. On others r²SCAN+rVV10 mostly bound small adsorbates too strongly, with mean errors of 23% for atoms, radicals and CO on bare metals, 31% for other molecules there and 41% on bare conducting compounds. Against the RPA on its own structures, on Cu, Ru, Mo and TiN, r²SCAN+rVV10 bound molecules more strongly by 0.42 eV on average (44%, in 38 cases), and atoms and radicals by 0.45 eV (12%, in 17). rev-vdW-DF2 did so by 21% and 13%. In 70 random cases, two searches that were at least as thorough as this one differed by over 0.05 eV in five (by up to 1.2 eV, or about 50%), and in a sixth only one of them found a minimum with the molecule whole. So a lower structure is missed in a few per cent or more. In 25 cases, 1.3 to 2 times the area moved the energy by 0.02 eV on average (1%), and 0.19 at most. On ten metallic faces two more held layers moved CO's and O's energies by 0.06 eV on average (2%), and by 0.13 at most.", "outcome": "No start stayed whole when DFT relaxed it, even one that began with no bond to the surface, so there is no value for the whole adsorbate. The rest is for the lowest product of those starts or of the same at other sites, which needn't be the lowest that there is.", "energy_of_that_product_eV": {"r²SCAN+rVV10": -2.79, "rev-vdW-DF2": -2.35, "vdW-DF2": -1.78}, "agreement": "The 3 functionals agree on the sign. They span 1.01 eV, or 36% of r²SCAN+rVV10's value.", "in_r²SCAN+rVV10": {"geometry": {"about": "A bond here is a distance within 0.4 Å of the sum of two covalent radii, or 0.3 Å with H.", "binding": "It is split into C2H5Zn (bonded to the surface's Co and Si) and C2H5 (bonded to the surface's Si). Within the adsorbate 1 Zn–C bond opened.", "bonds_to_the_surface": {"adsorbate C (which had bonds to 1 C, 2 H and 1 Zn) to surface Si": {"ang": [1.91], "bond_index_ICOBI": [0.87]}, "adsorbate Zn (which had bonds to 2 C) to surface Si": {"ang": [2.53, 2.53, 2.6], "bond_index_ICOBI": [0.18, 0.18, 0.14]}, "adsorbate Zn (which had bonds to 2 C) to surface Co": {"ang": [2.78, 2.87], "bond_index_ICOBI": [0.06, 0.05]}}, "height_of_its_lowest_Zn_over_the_outermost_Si_ang": 1.29, "its_most_changed_bonds_free_and_adsorbed_ang": {"Zn–C": [[1.93, 1.982]], "C–C": [[1.534, 1.519], [1.534, 1.524]]}, "largest_move_in_the_slab_but_for_H_ang": {"Co": 0.13}, "shortest_distance_to_its_periodic_images_ang": 4.69}, "rVV10's_term_within_the_whole_eV": -0.51, "bader_charges_e": {"net_on_the_adsorbate's_atoms": -0.33, "at_its_closest_bonds_before_and_after": {"adsorbate C (which had bonds to 1 C, 2 H and 1 Zn)": [-0.31, -0.66], "surface Si": [0.41, 1.03], "adsorbate Zn (which had bonds to 2 C)": [0.78, 0.56], "surface Co": [-1.02, -0.98]}}, "dipole_of_the_free_adsorbate_debye": 0.04, "work_function_clean_and_covered_eV": [5.33, 4.96], "d_band_centre_of_the_clean_site_from_the_fermi_level_eV": {"Co": -1.27}, "structure": {"about": "In Å, from the slab's nearest atom, with z along the outward normal.", "cell_ang": [[11.259, 0.0, 0.0], [-5.629, 9.75, 0.0], [0.0, 0.0, 32.0]], "adsorbate": ["Zn 3.75 2.22 1.26", "C 4.68 0.71 3.59", "C 3.80 1.89 3.22", "H 4.73 0.57 4.68", "H 4.32 -0.22 3.15", "H 5.71 0.85 3.24", "H 4.16 2.82 3.66", "H 2.77 1.74 3.54", "C 0.93 -0.70 2.68", "C -0.14 0.06 1.90", "H 1.94 -0.38 2.40", "H 0.82 -0.53 3.75", "H 0.86 -1.78 2.50", "H -1.14 -0.31 2.15", "H -0.12 1.13 2.16"], "nearest_atoms_of_the_slab": ["Si 0.00 0.00 0.00", "Si 1.81 3.28 0.02", "Si 5.69 3.28 0.04", "Si 3.75 -0.06 -0.01", "Co 3.75 4.27 -0.61", "Si 3.78 2.17 -1.55", "Co 5.59 1.11 -0.63", "Co 1.95 1.12 -0.70", "Si 1.87 -3.26 -0.06", "Co -1.90 1.10 -0.79", "Co 0.00 -2.20 -0.78", "Si -3.77 0.01 -0.07", "Si -1.89 3.25 -0.06", "Si 0.02 2.15 -1.42", "Si -1.87 -1.09 -1.43", "Si -1.87 -3.27 -0.05", "Si 1.88 -1.06 -1.42"]}}, "as_the_other_functionals_relaxed_it": {"rev-vdW-DF2": {"lattice_longer_by_percent": 0.8, "bond_from_its_C_to_Si_ang": 1.92}, "vdW-DF2": {"lattice_longer_by_percent": 3.1, "binding": "It is split into C2H5Zn (bonded to the surface's Co) and C2H5 (bonded to the surface's Si). Within the adsorbate 1 Zn–C bond opened.", "bond_from_its_Zn_to_Co_ang": 2.47}}, "orbital_levels_from_the_vacuum_eV": {"about": "An empty level within 1.2 eV of the vacuum is left out.", "r²SCAN+rVV10": {"free_adsorbate": {"highest_filled": -5.64}}}, "runs_below": "They are those on the slab with its adsorbate, and any that ran out of memory. The references' had like inputs, and are left out with their warnings. The first steps were stopped after six on purpose, which the DFT code can call a failure.", "run_times": ["run in the DFT code that needed more memory, 2 runs: 34 to 950 s each on 8 vCPUs (AMD EPYC, Intel Xeon).", "relaxations with a learned potential, and not DFT (96 atoms): 40 s on one shared H100.", "search for poses with the learned potential PET-MAD-S 1.6.0 and D3 (96 atoms): 1,421 s on 16 vCPUs (Intel Xeon).", "r²SCAN+rVV10 first steps from several poses in the DFT code, 5 runs (96 atoms): 706 to 3,524 s each on 8 vCPUs (AMD EPYC, Intel Xeon).", "r²SCAN+rVV10 relaxation, 9 runs (96 atoms): 164 to 3,155 s each on 8 vCPUs (AMD EPYC, Intel Xeon).", "r²SCAN+rVV10 single point (96 atoms): 362 s on 16 vCPUs (AMD EPYC).", "r²SCAN+rVV10 single point (96 atoms): 650 s on 8 vCPUs (Intel Xeon).", "rev-vdW-DF2 relaxation (96 atoms): 486 s on 8 vCPUs (AMD EPYC).", "rev-vdW-DF2 single point (96 atoms): 74 s on 8 vCPUs (AMD EPYC).", "vdW-DF2 relaxation (96 atoms): 1,081 s on 8 vCPUs (AMD EPYC).", "vdW-DF2 single point (96 atoms): 237 s on 8 vCPUs (Intel Xeon)."]}